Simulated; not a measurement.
{"formula": "Y2GaAl", "space_group": "P2_1/m", "property": "magnetic ground state among collinear orders", "method": {"name": "r²SCAN", "program": "dft", "known_error": "On metals with no moment on V to Ni or in an f shell in our tests, it told rightly whether a magnet has a net moment or is an antiferromagnet in 4 of 7, gave moments to 7 of 18 that have no magnetic order, and made weak magnets' moments several times too large. Its competing phases and elements may have used any of our builds. Put on one zero, their energies agreed within 0.13 meV per atom in nine of ten, but about one magnetic run in fifty ended in another state."}, "notes": ["The moments are spins alone, and a site's is that within a sphere whose radius is about 0.4 of its atom's shortest bond.", "A label such as Y1 counts that element's sites, in the structure's order.", "The polarisation is averaged over about 0.1 eV."], "caution": "Some of these results are doubtful; see the notes after them.", "values": {"magnetic_order": "ferromagnetic", "kind_of_order_is_decided_in_this_method": true, "net_moment_μB_per_formula_unit": 0.53, "magnetisation_T": 0.063, "site_moments_μB": {"Y1": 0.1, "Y2": 0.1}, "spin_polarisation_at_fermi_level_percent": 37, "list_of_orders": [{"order": "parallel spins", "energy_meV_per_magnetic_atom": 0}, {"order": "no moments", "energy_meV_per_magnetic_atom": 11.7}]}, "structure": {"cell": {"a": 5.925, "b": 4.112, "c": 8.544, "beta": 108.5}, "sites": [["Y", "2e", 0.2054, 0.25, 0.4256], ["Y", "2e", 0.7151, 0.25, 0.9335], ["Ga", "2e", 0.1421, 0.25, 0.787], ["Al", "2e", 0.6419, 0.25, 0.2853]], "relaxed_in": "r²SCAN", "starting_structure": "a calculated one from the Alexandria database"}, "ground_state": {"method": "r²SCAN", "program": "dft", "energy_above_hull_meV_per_atom": 4}, "notes_on_the_results": {"notes": ["By their coarse meshes of k-points, the list's energies can be several meV off.", "DFT often gives a metal weak moments that the real one lacks, so this one's may not be real.", "This is the lowest state found from seven collinear starts. The list's distances and energies, per Y, are from rougher runs with fewer k-points, on the structure relaxed from parallel spins. With the two compared states relaxed and with the full k-points, the best other state lies 11.7 meV per Y higher."]}}